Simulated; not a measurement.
{"formula": "SrCoN", "space_group": "P4_2/mmc", "property": "electric field gradients and quadrupole couplings", "method": {"name": "r²SCAN", "program": "dft", "known_error": "In our tests on 74 crystals, none a known magnet or with a U, 83 quadrupole couplings lay typically 10% from the measured ones, but small ones can be far off, and in four salts with nearly degenerate d orbitals Fe's Mössbauer splittings were mostly 1.6 to 3 times too large."}, "notes": ["The gradients are for atoms at rest. Vzz is the tensor's principal value of largest size. A coupling is the size of eQVzz/h, for the isotope's tabulated quadrupole moment Q (Stone, IAEA, INDC(NDS)-0833, 2021).", "The gradients are those of the magnetic state, whose order, uneven filling of the orbitals or slight distortion can give a site a gradient or an asymmetry that the structure's symmetry forbids. Where it makes a site's atoms differ, the largest is given. An NQR line leaves out the hyperfine field of that order, which would split it.", "The remaining notes are on the crystal's structure and ground state.", "r²SCAN can give a metal moments that are too large, or that the real one lacks, and can choose the wrong order."], "caution": "Some of these results are doubtful; see the notes after them.", "values": {"sites": {"Sr": {"Vzz_1e21_V_per_m2": -9.68, "asymmetry": 0.0, "isotope": "87Sr", "quadrupole_coupling_size_MHz": 71.4, "highest_NQR_line_MHz": 11.9}, "Co": {"Vzz_1e21_V_per_m2": -3.15, "asymmetry": 0.42, "Vzz_axis": "at right angles to c", "isotope": "59Co", "quadrupole_coupling_size_MHz": 31.9, "highest_NQR_line_MHz": 6.72}, "N": {"Vzz_1e21_V_per_m2": -1.66, "asymmetry": 0.88, "isotope": "14N", "quadrupole_coupling_size_MHz": 0.819, "highest_NQR_line_MHz": 0.794}}}, "structure": {"cell": {"a": 3.611, "c": 7.771}, "sites": [["Sr", "2e", 0, 0, 0.25], ["Co", "2b", 0.5, 0.5, 0], ["N", "2c", 0, 0.5, 0]], "relaxed_in": "r²SCAN", "starting_structure": "a calculated one, made by putting other elements into a structure from the Materials Project or the Crystallography Open Database and relaxing it with the learned potential PET-OMat"}, "ground_state": {"method": "r²SCAN", "program": "dft", "energy_above_hull_meV_per_atom": 10, "magnetic_order": "antiferromagnetic"}, "notes_on_the_results": {"notes": ["By Löwdin's projections, Co's d orbitals hold 7.67 electrons, and dxy + dx²−y² − (dxz + dyz)/2 − dz² is −0.56, with z along the axis of Vzz. These counts move charge from anions to cations, so they compare only between sites with like neighbours, and to about 0.03 electron. A positive imbalance makes Vzz more positive, but uneven p orbitals, which aren't counted, often outweigh it.", "At Sr and N, a coarser mesh of k-points may change the gradient by up to a quarter, or by 0.04 × 10²¹ V/m² where it is small.", "Where the asymmetry is near 1, Vzz's sign and axis say little.", "The remaining notes are on the crystal's structure and ground state.", "The crystal lies 10 meV per atom above another structure of this formula, one from our own calculations in space group P4/mmm.", "The ground state's bands, in r²SCAN, touch or overlap only slightly, and that functional can close a real gap."]}, "run_times": {"this_property": ["r²SCAN single point with electric field gradients, 2 runs (12 atoms, spin-polarised): 16 s (490 k-points) and 23 s (968 k-points) on 16 vCPUs (AMD EPYC).", "r²SCAN single point (12 atoms, 490 k-points, spin-polarised): 16 s on 16 vCPUs (AMD EPYC).", "Together these used 15 vCPU-minutes."]}}